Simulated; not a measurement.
{"formula": "BaNiZn3", "space_group": "Cmcm", "property": "Bader charges", "method": {"name": "r²SCAN, with Bader's analysis of the density", "program": "our DFT code", "known_error": "In our tests on over 100 crystals, our DFT code's and VASP's mean charges of an element differed by 0.01 e in the median, and by about 0.3 e at most, in perchlorates, where our DFT code's match a calculation with all the electrons."}, "notes": ["Sites are numbered by element in the order of the structure's list, and are given only where an element's atoms differ by 0.05 e or more.", "A Bader charge is not an oxidation state: in a salt it's usually smaller, and in an alloy it also counts how the atoms share the space.", "Our own script averages the atoms' charges, and gives any maximum of the density on a bond between two like atoms of a non-metal or metalloid to those atoms.", "Electrons between the atoms, as in an electride, count as an atom's unless the density has a maximum there."], "caution": "The crystal's structure or ground state is in some doubt; see the notes after the results.", "structure": {"cell": {"a": 6.577, "b": 11.478, "c": 5.184}, "sites": [["Ba", "4c", 0, 0.392, 0.25], ["Ni", "4a", 0, 0, 0], ["Zn", "4c", 0, 0.8095, 0.25], ["Zn", "8g", 0.1991, 0.1381, 0.25]], "relaxed_in": "r²SCAN", "starting_structure": "a calculated one from the Alexandria database"}, "values": {"mean_charges_e": {"Ba": 1.08, "Ni": -0.43, "Zn": -0.22}, "charges_of_unlike_sites_e": {"Zn1": -0.14, "Zn2": -0.26}, "mean_basin_volumes_Å3": {"Ba": 25.6, "Ni": 15.6, "Zn": 18.9}}, "ground_state": {"method": "r²SCAN", "program": "our DFT code", "energy_above_hull_meV_per_atom": 70, "magnetic_order": "none"}, "notes_on_the_results": {"notes": ["The remaining notes are on the crystal's structure and ground state.", "Another structure of this formula, one from Alexandria in space group Pm-3m, lies 35 meV per atom below the crystal."]}, "run_times": {"this_property": ["Our DFT code, r²SCAN single point with Bader charges (10 atoms, 504 k-points): 41 s on 4 vCPUs (AMD EPYC)."]}}